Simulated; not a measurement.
{"formula": "Sc6Rh5Pt", "space_group": "Cmmm", "property": "electric field gradients and quadrupole couplings", "method": {"name": "r²SCAN", "program": "dft", "known_error": "These runs use's own PAW data, which differ from the ground state's."}, "notes": ["The gradients are for atoms at rest. Vzz is the tensor's principal value of largest size. A coupling is the size of eQVzz/h, for the isotope's tabulated quadrupole moment Q (Stone, IAEA, INDC(NDS)-0833, 2021). A site's number counts its element's sites in the structure's order.", "Spin–orbit coupling is left out, which can move the gradients at and beside Pt. In our tests it moved some heavy elements' by next to nothing, and Bi's in Bi₂Se₃ by over half.", "We haven't compared a gradient at Pt with measurement, so the known error doesn't cover it."], "caution": "Some of these results are doubtful; see the notes after them.", "structure": {"cell": {"a": 4.558, "b": 13.669, "c": 6.449}, "sites": [["Sc", "4k", 0, 0, 0.2475], ["Sc", "8n", 0, 0.3322, 0.2492], ["Rh", "2b", 0.5, 0, 0], ["Rh", "4i", 0, 0.1663, 0], ["Rh", "4j", 0, 0.1672, 0.5], ["Pt", "2c", 0.5, 0, 0.5]], "relaxed_in": "r²SCAN", "starting_structure": "a calculated one from the Alexandria database"}, "values": {"sites": {"Sc1": {"Vzz_1e21_V_per_m2": 0.12, "asymmetry": 0.84, "isotope": "45Sc", "quadrupole_coupling_size_MHz": 0.661, "highest_NQR_line_MHz": 0.131}, "Sc2": {"Vzz_1e21_V_per_m2": -0.17, "asymmetry": 0.9, "isotope": "45Sc", "quadrupole_coupling_size_MHz": 0.895, "highest_NQR_line_MHz": 0.175}, "Rh1": {"Vzz_1e21_V_per_m2": 1.72, "asymmetry": 0.5}, "Rh2": {"Vzz_1e21_V_per_m2": null}, "Rh3": {"Vzz_1e21_V_per_m2": null}, "Pt": {"Vzz_1e21_V_per_m2": 1.77, "asymmetry": 0.22, "Vzz_axis": "along c"}}}, "ground_state": {"method": "r²SCAN", "program": "dft", "energy_above_hull_meV_per_atom": 8, "magnetic_order": "none"}, "notes_on_the_results": {"notes": ["In 10²¹ V/m², Vzz comes out as +0.25 (asymmetry 0.21) at Rh2 and −0.74 (asymmetry 0.09) at Rh3. That isn't given as a value, since it changes much with the k-points.", "At Pt, a coarser mesh of k-points changes the gradient by 6%.", "By Löwdin's projections in the DFT code, Pt's d orbitals hold 9.00 electrons, and dxy + dx²−y² − (dxz + dyz)/2 − dz² is 0.00, with z along the axis of Vzz. These counts move charge from anions to cations, so they compare only between sites with like neighbours, and to about 0.03 electron. A positive imbalance makes Vzz more positive, but uneven p orbitals, which aren't counted, often outweigh it.", "The gradient at Pt is what is left of large parts that cancel.", "At Sc1, Sc2 and Rh1, a coarser mesh of k-points may change the gradient by up to a quarter, or by 0.04 × 10²¹ V/m² where it is small.", "Where the asymmetry is near 1, Vzz's sign and axis say little."]}, "run_times": {"this_property": ["r²SCAN single point with electric field gradients (12 atoms, 960 k-points): 2.4 min on 4 vCPUs (Intel Xeon).", "r²SCAN single point with electric field gradients on a coarser k-mesh as a check (12 atoms, 432 k-points): 60 s on 4 vCPUs (Intel Xeon).", "r²SCAN single point (12 atoms, 432 k-points): 50 s on 4 vCPUs (AMD EPYC).", "Together these used 17 vCPU-minutes."]}}